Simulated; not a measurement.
{"formula": "TlFe2Br8", "space_group": "C2/m", "property": "band gap and magnetic moments under pressure", "method": {"name": "r²SCAN+U+rVV10 (U = 2.5 eV on Fe), from cells of slightly less and more volume with the shape and atoms relaxed, at 0 K", "program": "dft", "known_error": "In our tests of r²SCAN on nine mostly stiff crystals without moments, the gap's dE/d ln V was on average 1.0 eV from the measured one and its dE/dP 7 meV per GPa, though a soft crystal's error per GPa can be many times that, and those tests say nothing of a magnet's slopes."}, "notes": ["Its molecules, chains or layers are only weakly bound to one another, so the modulus, and any slope per GPa, is rough.", "The slopes leave out spin–orbit coupling, which can change them.", "The remaining notes are on the crystal's structure and ground state.", "In our tests on five chlorides and bromides, the gap in r²SCAN with a U was up to 1.5 eV too narrow.", "r²SCAN+U+rVV10 can choose the wrong magnetic order, or give one to a crystal that really has none."], "caution": "Some of these results are doubtful; see the notes after them.", "structure": {"cell": {"a": 13.702, "b": 7.89, "c": 6.671, "beta": 97.6}, "sites": [["Tl", "2a", 0, 0, 0], ["Fe", "4i", 0.1882, 0, 0.6359], ["Br", "4i", 0.1826, 0, 0.2795], ["Br", "4i", 0.3527, 0, 0.7654], ["Br", "8j", 0.0993, 0.2334, 0.7465]], "relaxed_in": "r²SCAN+U+rVV10 (U = 2.5 eV on Fe)", "starting_structure": "a calculated one from the Alexandria database"}, "values": {"gap_slope_with_pressure_meV_per_GPa": -19.2, "gap_slope_with_log_volume_eV": 0.2, "least_direct_gap_slope_with_log_volume_eV": 0.15, "log_moment_slope_with_log_volume": 0.07, "hydrostatic_bulk_modulus_GPa": 10.2}, "ground_state": {"method": "r²SCAN+U+rVV10", "program": "dft", "energy_above_hull_meV_per_atom": 71, "band_gap_eV": 0.48, "band_gap_with_spin_orbit_eV": 0.48, "magnetic_order": "antiferromagnetic"}, "notes_on_the_results": {"notes": ["With 2% less and more volume (steps of 0.02 in ln V), and the shape and atoms relaxed, in the same magnetic order, the pressure changes by +0.22 and −0.19 GPa, which is a bulk modulus of 10.2 GPa. Each 1% of volume changes a by 0.16%, b by 0.60% and c by 0.24%, and the angles too.", "The r²SCAN+U+rVV10 gap changes by −4 meV when squeezed and by +4 meV when stretched, so dE/d ln V is 0.20 eV and dE/dP is −19.2 meV per GPa.", "The least direct gap changes by −3 meV when squeezed and by +3 meV when stretched, so its dE/d ln V is 0.15 eV and its dE/dP is −14.2 meV per GPa.", "The integral of the spin density's size, which is 0.89 μB per atom, changes by −0.15% when squeezed and by +0.14% when stretched, so d ln m/d ln V is 0.07.", "A slope of under 1 eV in the volume is within the method's error, so even its sign is unsure.", "The remaining notes are on the crystal's structure and ground state.", "The crystal's relaxation moved far from the starting structure."]}, "run_times": {"this_property": ["r²SCAN+U+rVV10 relaxation in a fixed cell, 9 runs (22 atoms, 60 k-points, spin-polarised): from 17 s (3 steps) to 3.0 min (4 steps) on 16 vCPUs, summing to 9.4 min.", "r²SCAN+U+rVV10 single point with band energies, 3 runs (22 atoms, 60 k-points, bands at 37 k-points, spin-polarised): 51 to 60 s each on 16 vCPUs (Intel Xeon), summing to 2.8 min.", "Together these used 3.2 vCPU-hours."]}}